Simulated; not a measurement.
{"formula": "CaPa2MoO8", "space_group": "Cmmm", "property": "phonon spectrum", "method": {"name": "harmonic phonons by finite displacements in r²SCAN", "program": "Our DFT code for the forces and phonopy 4.13 for the interpolation, with our own scripts for the force constants and sums", "known_error": "In our tests of r²SCAN, 11 of 136 crystals with a measured structure had an imaginary mode, and in 7 crystals whose lowest mode was at 20i to 73i cm⁻¹, VASP's lay within 9 cm⁻¹ of it."}, "notes": ["The force constants are from frozen waves at 6 distinct wavevectors, on a superlattice that is at least 9 Å across.", "The LO–TO splitting is from Born charges and ε∞ found by perturbation theory in our DFT code with PBEsol+U, on the crystal as relaxed in PBEsol+U, with a U of 4.38 eV on Mo, so the longitudinal modes and the highest frequency are less sure than the rest.", "The zone's boundary is listed only where a wave doubles the cell.", "The dispersion's lines are in the reciprocal axes of the conventional cell, and run from Γ up to the wave that doubles the primitive cell. A point with * is interpolated, which is least sure for the lowest branches, and can make a real mode imaginary. At ζ = 0 the longitudinal modes have their shift for that direction. On a superlattice under 10 Å across, a low mode with * can be off by half or more, as one was in our test of HfVGe.", "A negative frequency is an imaginary one.", "Wavevectors q are in the reciprocal axes of the conventional cell.", "The vibrations are calculated without spin–orbit coupling, which can shift them with such heavy atoms.", "The remaining notes are on the crystal's structure and ground state.", "Few compounds of Pa have been made, so a missing competing phase is likelier than usual.", "r²SCAN can choose the wrong magnetic order, or give one to a crystal that really has none."], "caution": "Some of these results are doubtful; see the notes after them.", "structure": {"cell": {"a": 6.952, "b": 7.021, "c": 7.019}, "sites": [["Ca", "2a", 0, 0, 0], ["Pa", "4l", 0, 0.5, 0.2534], ["Mo", "2d", 0, 0, 0.5], ["O", "4i", 0, 0.3198, 0], ["O", "4j", 0, 0.3023, 0.5], ["O", "8o", 0.1923, 0, 0.285]], "relaxed_in": "r²SCAN", "starting_structure": "a calculated one from the Alexandria database"}, "values": {"has_imaginary_modes": true, "most_imaginary_frequency_cm-1": -37, "most_imaginary_at": "q = (1, 0, 0)", "highest_frequency_cm-1": 733, "optical_frequencies_at_gamma_cm-1": [63, 85, 116, 123, 142, 173, 200, 200, 214, 241, 241, 252, 258, 259, 267, 289, 296, 300, 328, 342, 344, 356, 365, 374, 410, 445, 458, 474, 490, 518, 632, 676, 717], "frequencies_at_zone_boundary_cm-1": {"q = (1, 0, 0)": [-37, 55, 58, 77, 93, 127, 131, 134, 165, 181, 182, 207, 219, 228, 249, 252, 261, 274, 312, 318, 340, 342, 347, 349, 359, 362, 396, 413, 418, 428, 459, 502, 578, 655, 677, 725], "q = (1, 0, 1/2)": [-16, 78, 81, 84, 134, 148, 155, 160, 178, 179, 180, 181, 195, 216, 221, 248, 261, 297, 309, 332, 333, 345, 352, 355, 366, 372, 390, 397, 421, 441, 463, 499, 613, 618, 682, 725], "q = (0, 0, 1/2)": [46, 59, 59, 84, 142, 145, 147, 153, 165, 178, 194, 212, 213, 214, 232, 267, 277, 278, 283, 312, 321, 338, 339, 345, 355, 369, 412, 417, 460, 483, 489, 518, 638, 660, 684, 711], "q = (1/2, 1/2, 0)": [54, 74, 98, 104, 114, 126, 130, 132, 171, 182, 192, 217, 225, 228, 228, 250, 271, 299, 303, 317, 318, 324, 336, 354, 368, 371, 381, 417, 429, 507, 519, 550, 554, 658, 683, 705], "q = (1/2, 1/2, 1/2)": [73, 90, 92, 121, 123, 134, 146, 160, 182, 185, 189, 206, 214, 223, 224, 243, 266, 285, 289, 290, 327, 329, 334, 336, 352, 382, 382, 417, 438, 503, 506, 568, 573, 670, 673, 696]}, "dispersion_cm-1": {"(ζ, 0, 0)": {"ζ = 0": [0, 0, 0, 63, 85, 116, 123, 143, 173, 200, 214, 217, 241, 243, 252, 258, 259, 287, 289, 296, 300, 328, 342, 344, 364, 374, 410, 445, 458, 474, 490, 518, 632, 676, 693, 717], "ζ = 1/2*": [43, 53, 66, 101, 116, 119, 136, 136, 180, 195, 195, 210, 226, 229, 251, 252, 256, 283, 311, 311, 316, 344, 344, 352, 355, 376, 381, 421, 442, 465, 499, 514, 606, 663, 686, 733], "ζ = 1": [-37, 55, 58, 77, 93, 127, 131, 134, 165, 181, 182, 207, 219, 228, 249, 252, 261, 274, 312, 318, 340, 342, 347, 349, 359, 362, 396, 413, 418, 428, 459, 502, 578, 655, 677, 725]}, "(0, ζ, 0)": {"ζ = 0": [0, 0, 0, 63, 85, 116, 123, 143, 179, 200, 200, 214, 241, 241, 252, 259, 261, 267, 289, 300, 328, 328, 342, 344, 356, 365, 374, 445, 446, 458, 474, 518, 626, 632, 676, 717], "ζ = 1/2*": [35, 53, 58, 102, 107, 116, 127, 130, 153, 167, 210, 219, 222, 228, 241, 244, 265, 294, 300, 317, 332, 332, 341, 345, 354, 364, 381, 419, 453, 458, 465, 531, 571, 646, 674, 716], "ζ = 1": [-37, 55, 58, 77, 93, 127, 131, 134, 165, 181, 182, 207, 219, 228, 249, 252, 261, 274, 312, 318, 340, 342, 347, 349, 359, 362, 396, 413, 418, 428, 459, 502, 578, 655, 677, 725]}, "(0, 0, ζ)": {"ζ = 0": [0, 0, 0, 63, 85, 116, 123, 143, 173, 200, 200, 214, 241, 244, 252, 258, 259, 267, 296, 300, 328, 342, 342, 344, 356, 365, 410, 445, 458, 468, 490, 518, 632, 650, 680, 717], "ζ = 1/4*": [28, 36, 63, 87, 99, 106, 136, 163, 169, 191, 197, 206, 226, 238, 241, 265, 267, 273, 289, 307, 325, 340, 342, 348, 351, 367, 411, 429, 459, 478, 489, 518, 635, 655, 682, 714], "ζ = 1/2": [46, 59, 59, 84, 142, 145, 147, 153, 165, 178, 194, 212, 213, 214, 232, 267, 277, 278, 283, 312, 321, 338, 339, 345, 355, 369, 412, 417, 460, 483, 489, 518, 638, 660, 684, 711]}}, "density_of_states": {"bin_width_cm-1": 40, "percent_of_modes": [1, 6, 7, 9, 8, 11, 7, 8, 13, 5, 6, 2, 5, 2, 2, 2, 4, 3, 1], "percent_imaginary": 0.2}, "mean_frequency_cm-1": null, "zero_point_energy_meV_per_atom": null, "vibrational_entropy_J_per_K_mol_atoms": null, "isochoric_heat_capacity_J_per_K_mol_atoms": null}, "ground_state": {"method": "r²SCAN", "program": "our DFT code", "energy_above_hull_meV_per_atom": 175, "magnetic_order": "ferromagnetic", "kind_of_order_is_decided_in_this_method": false}, "notes_on_the_results": {"notes": ["There are imaginary modes at 2 of the 6 wavevectors that were calculated. The lowest calculated mode is 37i cm⁻¹ at the zone-boundary point q = (1, 0, 0). It has 78% of its kinetic energy on Pa and 22% on O, and moves the atoms mostly along b. So the crystal would distort at 0 K, unless zero-point motion prevents it. Heat can make such a structure stable, which harmonic phonons can't show.", "The optical frequencies at Γ are without the shift of the longitudinal modes, which takes none above the highest.", "The sums over the modes don't count as values, since they need every mode to be real. With every imaginary mode, which is 0.2% of all, taken as a real one of the same size, the sums over the zone give a mean frequency of 309 cm⁻¹, a zero-point energy of 57.5 meV per atom, and at 298 K an entropy of 22.4 and a heat capacity of 20.3 J/(K·mol of atoms).", "The forces are those of its calculated ferromagnetic order at 0 K.", "The remaining notes are on the crystal's structure and ground state.", "The magnetic order is undecided, since the lowest states are too close to rank with confidence.", "The gap depends on the order: in r²SCAN and on the same k-points, another state, with opposed spins and no net moment, has a gap that is 0.29 eV wider.", "Without a U, the gap in r²SCAN of a compound with moments on an open d shell can be several times too narrow."]}, "run_times": {"this_property": ["Our DFT code, r²SCAN single point, 55 runs (spin-polarised): from 18 s (12 atoms, 288 k-points) to 9.4 min (24 atoms, 144 k-points) on 16 vCPUs, summing to 4.1 h.", "Our DFT code, PBEsol+U single point, 5 runs (12 atoms, spin-polarised): from 12 s (32 k-points, light settings) to 2.6 min (216 k-points) on 4 vCPUs (Intel Xeon), summing to 5.3 min.", "Our DFT code, PBEsol+U search for the lowest filling of the orbitals, 2 runs (12 atoms, 16 k-points, spin-polarised, light settings): 9 s to 2.3 min each on 4 vCPUs (Intel Xeon).", "Our DFT code, PBEsol+U relaxation (12 atoms, 72 k-points, spin-polarised, 7 steps): 1.8 min on 4 vCPUs (Intel Xeon).", "Our DFT code, PBEsol+U single point with band energies (12 atoms, 216 k-points, bands at 80 k-points, spin-polarised): 25 s on 16 vCPUs (Intel Xeon).", "Our DFT code, PBEsol+U single point with band energies (12 atoms, 216 k-points, bands at 16 k-points, spin-polarised): 67 s on 4 vCPUs (Intel Xeon).", "Our DFT code, PBEsol+U DFPT permittivity and Born charges with their ground state (12 atoms, 150 k-points, 600-point k-mesh for the field's response in a reduced basis, 1,152-point k-mesh for the sum of the electric susceptibility, spin-polarised): 3.8 min on 16 vCPUs (Intel Xeon).", "phonopy, phonon spectrum and thermal properties from given force constants (12 atoms): 6 s on 4 vCPUs (Intel Xeon).", "phonopy, phonon density of states from given force constants (12 atoms): 2 s on 4 vCPUs (Intel Xeon).", "phonopy, phonon dispersion from given force constants (12 atoms): 2 s on 4 vCPUs (Intel Xeon).", "Together these used 67 vCPU-hours."]}}